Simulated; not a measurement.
{"material": "A free film of polar orthorhombic (Pca2₁) Hf0.5Zr0.5O2 with (001) faces, 6 layers of cations thick, in a 1×2 cell, at its crystal's own lattice, with 2 × (OH⁻ added on the polarisation's positive face and H⁺ added on its negative one) in the cell, doped with 1 × (1 Zn for Hf and 1 O vacancy) in the cell", "series": ["A free film of polar orthorhombic (Pca2₁) Hf0.5Zr0.5O2 with (001) faces, 6 layers of cations thick, in a 1×2 cell, at its crystal's own lattice, with 2 × (OH⁻ added on the polarisation's positive face and H⁺ added on its negative one) in the cell, doped with 1 × (a dopant's neutral group) in the cell. What changes is the dopant.", "A free film of a compound in the phase polar orthorhombic (Pca2₁) with (001) faces, 6 layers of cations thick, in a 1×2 cell, at its crystal's own lattice, with 2 × (OH⁻ added on the polarisation's positive face and H⁺ added on its negative one) in the cell, doped with 1 × (1 Zn for the host's cation and 1 O vacancy) in the cell. What changes is the compound.", "A free film of Hf0.5Zr0.5O2, 6 layers of cations thick, with 4 in each, at its crystal's own lattice, doped with 1 × (1 Zn for Hf and 1 O vacancy) in the cell. What changes is the phase and its face."], "method": "Plane-wave PAW DFT in VASP 6.6.1, with static nuclei and a 600 eV cutoff, on a neutral periodic film of Zr12Hf11ZnO49H4 with 14 Å of vacuum and a dipole correction. It was cut from the crystal's r²SCAN+rVV10 structure (indexed on a cell of 5.249, 5.038 and 5.061 Å at 90.0°, 90.0° and 90.0°), with a face of 5.038 × 10.498 Å at 90.0°. Hf and Zr fill alternate planes, which cross the film. Energies are on a 2×1 k-mesh that is shifted off Γ. Levels are on a 2×1 one with Γ, which can miss a band's edge, and so are HSE06's energies, as differences from r²SCAN+rVV10's. One-shot HSE06 is HSE06's energy and levels on r²SCAN+rVV10's orbitals, without self-consistency. There is no vibrational energy, substrate or electrode. The cell has 24 cation sites, 4 in each layer, so the dopants aren't dilute. At each depth the learned potential PET-MAD, with an electrostatic term of ours, searched their sites and surroundings, from the undoped film's r²SCAN+rVV10 structure. The dopants stay in the named layers of cations, or for an anion beside them, and anything that only balances their charge may lie about a layer further. The middle is only 2 layers under a face's, so it isn't the bulk. It is both central layers, which dopants may share, so the sign of the vacuum's step there can depend on which the search took. The faces' water and hydroxyls start as in the undoped film. Their protons may move, and their O may be replaced or taken, but they weren't otherwise searched again. A vacancy is the undoped film's site that ends empty, so one at an adsorbed water's or hydroxyl's place means that this has filled the vacancy in the lattice. A dopant may also take a Zr's place, and that Zr then takes a nearby Hf's in its layer. r²SCAN+rVV10 relaxed the lowest few, with every atom free and steps from PET-MAD, and the other functionals' values are single points on the lowest that keeps the phase, or failing that the lowest. For the solution energy the undoped film takes up 1 cation of wurtzite ZnO and gives off 1 cation of monoclinic HfO2. By our own mark, a doped film keeps its phase if the bonds of the half of its cations that lie furthest from the dopants are, as vectors, within 0.16 Å of the undoped film's on average.", "known_errors": ["r²SCAN+rVV10's segregation energies, against 4 estimated from annealed surfaces (Y in ZrO2 and Al2O3, Ca in MgO and Mg in Al2O3): 143% off on average (our mark is 50%), and 3 are too large in size; 4 of 4 have the right sign. This missed our marks. Their trends across dopants, and the solution energies, are unchecked.", "The crystals' ionisation energies in HSE06, one-shot or self-consistent, against 9 from photoemission on oxides and GaN: 7% off on average (our mark is 10%), and 3 are too large in size; the changes between them are 71% off (mark 50%), and 24 of 27 go the right way. This missed our marks.", "A search with twice the effort, from another seed, found a lower form, by over 0.05 eV a cell, in 3 of 35 of the dopants' depths that keep their phase. The largest gain was 1.05 eV a cell, or 70% of their mean solution energy.", "With hydrogen on the faces, the levels depend on which of several nearly tied arrangements is lowest. In 33 of our first 94 watered films with several forms, those within 0.1 eV of each other differed by over 0.5 eV in the vacuum's step, and by up to 1.9 eV, or 30% of an ionisation energy.", "In PBEsol, Quantum ESPRESSO's energies for each area differ from VASP's by 1.1% on average, in 82 of our bare films.", "On average over the 306 of our bare Hf0.5Zr0.5O2 films that had both, one-shot HSE06 differs from self-consistent HSE06 by 0.2% in the energy for each area, +0.05 eV (+0.6%) in the ionisation energy and +0.13 eV (+2.4%) in the gap.", "A dopant's own empty level may be further off. One-shot gaps are wider than self-consistent ones by 10% in TiO2, 32% in CeO2, and within 5% of them in our other compounds that had both.", "A doped film often has several nearly tied forms, and which is lowest can change the vacuum's step by 1 eV, or as much as its whole size."], "doubts": ["Some of these results are doubtful; see the notes after them."], "thickness_at_the_crystal's_density_nm": 1.52, "the_polarisation's_positive_face": "bottom", "segregation_energy_eV_per_Zn": {"about": "The film's energy with the dopants there, over that with them in its middle.", "in the top layer": {"r²SCAN+rVV10": -1.026, "r²SCAN": -0.823, "PBEsol": -0.882, "LDA": -1.253, "one-shot HSE06": -0.786, "methods_agree_on_the_sign": "yes"}, "in the bottom layer": {"r²SCAN+rVV10": -0.554, "r²SCAN": -0.405, "PBEsol": -0.349, "LDA": -0.534, "one-shot HSE06": -0.24, "methods_agree_on_the_sign": "yes"}}, "about_the_edges": "Against the vacuum beside each face. The film's own edges are its last filled and first empty levels, wherever in the film they lie.", "the_undoped_film's_own_edges_eV": {"r²SCAN+rVV10": {"top": {"ionisation_energy": 5.89, "electron_affinity": 1.69}, "bottom": {"ionisation_energy": 6.86, "electron_affinity": 2.65}, "gap": 4.21}, "one-shot HSE06": {"top": {"ionisation_energy": 6.64, "electron_affinity": 1.31}, "bottom": {"ionisation_energy": 7.61, "electron_affinity": 2.27}, "gap": 5.33}}, "about_the_sites": "Coordinations are Hoppe's effective ones, with their weighted bond lengths, and charges are Bader's. A vacancy's place is the undoped film's O site that is left over when the others are paired with the doped film's anions. Those often move so that two or more sites share the vacancy, and another of them, a few Å away, could then as well have been given.", "with_the_dopants": {"in the top layer": {"search": "PET-MAD relaxed 987 starts, of which 4 left the phase, and r²SCAN+rVV10 relaxed 3. Of PET-MAD's starts, 10 came from the forms that like dopants or hosts take. The others ended +0.00 and +0.01 eV from this one.", "r²SCAN+rVV10_change_in_the_bonds_far_from_them_A": 0.01, "that_change_in_each_layer_from_the_top_A": [0.57, 0.17, 0.05, 0.02, 0.01, 0.0], "solution_energy_eV_per_Zn": {"r²SCAN+rVV10": -0.134, "r²SCAN": -0.098, "PBEsol": -0.17, "LDA": -0.298, "one-shot HSE06": -0.181, "methods_agree_on_the_sign": "yes"}, "change_from_the_undoped_film_in_the_top's_vacuum_over_the_bottom's_eV": {"r²SCAN+rVV10": 0.89, "r²SCAN": 0.89, "PBEsol": 0.86, "LDA": 0.87}, "the_film's_own_edges_eV": {"r²SCAN+rVV10": {"top": {"ionisation_energy": 6.5, "electron_affinity": 2.58}, "bottom": {"ionisation_energy": 6.57, "electron_affinity": 2.65}, "gap": 3.91}, "one-shot HSE06": {"top": {"ionisation_energy": 7.41, "electron_affinity": 2.13}, "bottom": {"ionisation_energy": 7.48, "electron_affinity": 2.2}, "gap": 5.28}}, "r²SCAN+rVV10_sites": [{"what": "Zn", "depth_under_the_top_layer_A": 0.38, "coordination": 3.9, "bond_A": 1.979, "bader_charge_e": 1.31}, {"what": "O vacancy", "depth_under_the_top_layer_A": -1.44, "distances_to_those_before_A": [2.43]}]}, "in the middle": {"search": "PET-MAD relaxed 696 starts, of which 91 left the phase, and r²SCAN+rVV10 relaxed 8. Of PET-MAD's starts, 15 came from the forms that like dopants or hosts take. The others ended -0.17 (out of the phase), +0.05, +0.36, +0.36, +0.43, +0.46 and +0.59 eV from this one.", "r²SCAN+rVV10_change_in_the_bonds_far_from_them_A": 0.1, "that_change_in_each_layer_from_the_top_A": [0.5, 0.55, 0.37, 0.17, 0.04, 0.03], "solution_energy_eV_per_Zn": {"r²SCAN+rVV10": 0.892, "r²SCAN": 0.725, "PBEsol": 0.712, "LDA": 0.954, "one-shot HSE06": 0.605, "methods_agree_on_the_sign": "yes"}, "change_from_the_undoped_film_in_the_top's_vacuum_over_the_bottom's_eV": {"r²SCAN+rVV10": 1.44, "r²SCAN": 1.44, "PBEsol": 1.35, "LDA": 1.37}, "the_film's_own_edges_eV": {"r²SCAN+rVV10": {"top": {"ionisation_energy": 7.16, "electron_affinity": 3.18}, "bottom": {"ionisation_energy": 6.67, "electron_affinity": 2.69}, "gap": 3.98}, "one-shot HSE06": {"top": {"ionisation_energy": 7.91, "electron_affinity": 2.73}, "bottom": {"ionisation_energy": 7.42, "electron_affinity": 2.24}, "gap": 5.18}}, "r²SCAN+rVV10_sites": [{"what": "Zn", "depth_under_the_top_layer_A": 5.25, "coordination": 3.8, "bond_A": 2.009, "bader_charge_e": 1.35}, {"what": "O vacancy", "depth_under_the_top_layer_A": 3.38, "distances_to_those_before_A": [2.23]}]}, "in the bottom layer": {"search": "PET-MAD relaxed 1007 starts, of which 1 left the phase, and r²SCAN+rVV10 relaxed 6. Of PET-MAD's starts, 10 came from the forms that like dopants or hosts take. The others ended -0.44 (out of the phase), +0.02, +0.04, +0.04 and +0.09 eV from this one.", "r²SCAN+rVV10_change_in_the_bonds_far_from_them_A": 0.01, "that_change_in_each_layer_from_the_top_A": [0.0, 0.01, 0.02, 0.06, 0.14, 0.42], "solution_energy_eV_per_Zn": {"r²SCAN+rVV10": 0.337, "r²SCAN": 0.32, "PBEsol": 0.363, "LDA": 0.421, "one-shot HSE06": 0.365, "methods_agree_on_the_sign": "yes"}, "change_from_the_undoped_film_in_the_top's_vacuum_over_the_bottom's_eV": {"r²SCAN+rVV10": -0.05, "r²SCAN": -0.05, "PBEsol": -0.06, "LDA": -0.06}, "the_film's_own_edges_eV": {"r²SCAN+rVV10": {"top": {"ionisation_energy": 5.74, "electron_affinity": 1.78}, "bottom": {"ionisation_energy": 6.75, "electron_affinity": 2.79}, "gap": 3.96}, "one-shot HSE06": {"top": {"ionisation_energy": 6.57, "electron_affinity": 1.44}, "bottom": {"ionisation_energy": 7.58, "electron_affinity": 2.45}, "gap": 5.13}}, "r²SCAN+rVV10_sites": [{"what": "Zn", "depth_under_the_top_layer_A": 12.21, "coordination": 3.8, "bond_A": 1.966, "bader_charge_e": 1.26}, {"what": "O vacancy", "depth_under_the_top_layer_A": 13.18, "distances_to_those_before_A": [2.29]}]}}, "r²SCAN+rVV10_structure_with_the_dopants_in_the_top_layer": {"cell_A": [[5.038, 0.0, 0.0], [-0.003, 10.498, 0.0], [0.0, 0.0, 30.5]], "fractional_positions": {"H": "0.4835 0.6263 0.7698; 0.9718 0.4197 0.7686; 0.6867 0.4555 0.2428; 0.2979 0.1791 0.2302", "O": "0.8084 0.4593 0.7599; 0.4360 0.6249 0.7393; 0.5146 0.9038 0.7342; 0.9021 0.1757 0.6817; 0.9368 0.6837 0.6797; 0.0724 0.9238 0.6741; 0.0713 0.4355 0.6737; 0.5454 0.3684 0.6611; 0.4480 0.1076 0.6577; 0.4648 0.6210 0.6562; 0.5490 0.8647 0.6521; 0.0851 0.3082 0.5966; 0.9253 0.0608 0.5950; 0.9386 0.5608 0.5930; 0.0862 0.8111 0.5920; 0.5504 0.3802 0.5762; 0.4651 0.1284 0.5750; 0.4705 0.6282 0.5733; 0.5497 0.8789 0.5720; 0.0843 0.4344 0.5128; 0.9288 0.1830 0.5127; 0.9306 0.6813 0.5110; 0.0828 0.9337 0.5109; 0.5498 0.3658 0.4927; 0.4636 0.1136 0.4920; 0.4690 0.6147 0.4902; 0.5530 0.8670 0.4894; 0.0887 0.3098 0.4332; 0.1016 0.8068 0.4301; 0.9288 0.0584 0.4297; 0.9272 0.5575 0.4290; 0.5433 0.3803 0.4102; 0.4607 0.1248 0.4095; 0.4654 0.6273 0.4064; 0.5602 0.8786 0.4054; 0.8969 0.1976 0.3547; 0.0892 0.9342 0.3516; 0.9311 0.6858 0.3503; 0.0783 0.4401 0.3500; 0.4337 0.1231 0.3282; 0.5341 0.3671 0.3278; 0.5501 0.8740 0.3199; 0.4700 0.6172 0.3192; 0.8715 0.0547 0.2844; 0.0583 0.3044 0.2722; 0.1226 0.8197 0.2675; 0.9317 0.5697 0.2648; 0.5343 0.3974 0.2443; 0.4219 0.1183 0.2425", "Zr": "0.7459 0.5149 0.6981; 0.3052 0.7693 0.6971; 0.7345 0.2325 0.6185; 0.7497 0.7279 0.6135; 0.2737 0.2627 0.5335; 0.2789 0.7631 0.5307; 0.7380 0.2278 0.4503; 0.7502 0.7310 0.4488; 0.2597 0.2633 0.3705; 0.2987 0.7667 0.3655; 0.8070 0.7335 0.2908; 0.7043 0.2315 0.2849", "Hf": "0.7250 0.0003 0.6914; 0.2773 0.4819 0.6167; 0.2706 0.9800 0.6131; 0.7362 0.5124 0.5327; 0.7391 0.0138 0.5325; 0.2705 0.4813 0.4514; 0.2765 0.9794 0.4491; 0.7206 0.5099 0.3677; 0.7362 0.0210 0.3648; 0.2350 0.9930 0.2885; 0.2372 0.4666 0.2874", "Zn": "0.2305 0.2613 0.6790"}}, "notes_on_the_results": {"doubts": ["With the host's own atoms put back, the film with the dopants in the top layer relaxes in PET-MAD to 0.40 eV over the undoped film, so its values probably include a lasting rearrangement of the host or its protons.", "The film with the dopants in the middle is only metastable. Another, in which the bonds far from them change by 0.28 Å, lies 0.17 eV a cell lower in r²SCAN+rVV10. No barrier towards the lower film was calculated, so this one may only rest on a shoulder on the way there.", "The film with the dopants in the bottom layer is only metastable. Another, in which the bonds far from them change by 0.50 Å, lies 0.44 eV a cell lower in r²SCAN+rVV10. No barrier towards the lower film was calculated, so this one may only rest on a shoulder on the way there.", "With the dopants in the middle, the bonds of a face's layer change by 0.50 Å, though the film passes our mark, so the values that count from it include that rearrangement.", "The undoped film may have such a lower form too, whether or not its own record has found one, so this doesn't show that the dopants cause it."]}, "run_times": ["a crystal's r²SCAN+rVV10 relaxation in VASP, with steps from PET-MAD, 2 runs (12 atoms): 219 to 473 s each on 16 vCPUs (AMD EPYC).", "a search of the faces with the learned potential PET-MAD, 4 runs (36 to 78 atoms): 232 to 714 s each on 16 vCPUs (AMD EPYC).", "a film's r²SCAN+rVV10 relaxation in VASP, with steps from PET-MAD, 25 runs (77 to 78 atoms): 883 to 2,530 s each on 16 vCPUs (AMD EPYC, Intel Xeon).", "a search of the dopants' sites with the learned potential PET-MAD, 16 runs (77 atoms): 241 to 1,748 s each on 32 vCPUs (AMD EPYC, Intel Xeon).", "a search of the dopants' sites with the learned potential PET-MAD, 8 runs (77 atoms): 29 to 149 s each on 8 vCPUs (AMD EPYC, Intel Xeon).", "a film's single points in VASP, in r²SCAN+rVV10, r²SCAN, PBEsol and the LDA, with Bader's charges by critic2, 4 runs (77 to 78 atoms): 1,665 to 1,858 s each on 16 vCPUs (AMD EPYC, Intel Xeon).", "a film's r²SCAN+rVV10 single point in VASP, as a triplet, 4 runs (77 to 78 atoms): 3,817 to 4,139 s each on 16 vCPUs (AMD EPYC, Intel Xeon).", "a film's one-shot HSE06 single point in VASP, after one in r²SCAN+rVV10, 4 runs (77 to 78 atoms): 594 to 984 s each on 32 vCPUs (AMD EPYC, Intel Xeon).", "a crystal's single points in VASP, in r²SCAN+rVV10, r²SCAN, PBEsol and the LDA, with Bader's charges by critic2, 2 runs (4 to 24 atoms): 147 to 470 s each on 8 vCPUs (AMD EPYC).", "a crystal's one-shot HSE06 single point in VASP, after one in r²SCAN+rVV10 (24 atoms): 182 s on 16 vCPUs (AMD EPYC).", "a crystal's r²SCAN+rVV10 relaxation in VASP, with steps from PET-MAD (4 atoms): 177 s on 8 vCPUs (AMD EPYC).", "a crystal's one-shot HSE06 single point in VASP, after one in r²SCAN+rVV10, 2 runs (4 to 12 atoms): 64 to 135 s each on 8 vCPUs (AMD EPYC).", "a crystal's single points in VASP, in r²SCAN+rVV10, r²SCAN, PBEsol and the LDA, with Bader's charges by critic2 (12 atoms): 176 s on 16 vCPUs (AMD EPYC)."]}